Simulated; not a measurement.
{"formula": "ErCr4Al8", "space_group": "I4/mmm", "property": "plasma frequency and Fermi velocity", "method": {"name": "r²SCAN", "program": "Our DFT code and BoltzTraP2 26.3.1", "known_error": "In our tests on 28 metals, its plasma frequencies missed the measured ones by 13% in the median and were mostly too high, most of all in the magnets Fe and FeSn, at 1.7 and 2.6 times the measured."}, "notes": ["BoltzTraP2 interpolated the bands from 150 irreducible k-points. The sums over the Fermi surface are at 300 K, without spin–orbit coupling. The plasma frequency is Drude's, unscreened. All electrons are taken to have one mean free path λ, which isn't calculated. Correlations that make electrons heavier are left out.", "These are the figures of the magnetic order that is given, and can change much with that order.", "The remaining notes are on the crystal's structure and ground state.", "Er is calculated as trivalent, with its 4f electrons held in the core, so their moment and levels are left out. Its PAW file is pslibrary's, regenerated with an added f projector that was set by agreement with VASP.", "r²SCAN can give a metal moments that are too large, or that the real one lacks, and can choose the wrong order."], "values": {"plasma_frequency_eV": 2.16, "rms_fermi_velocity_1e5_m_per_s": 3.22, "resistivity_times_mean_free_path_1e-16_ohm_m2": 36.1, "lowest_plasma_frequency_eV": 1.56, "highest_plasma_frequency_eV": 2.4, "resistivity_times_mean_free_path_along_best_axis_1e-16_ohm_m2": 29.8, "resistivity_times_mean_free_path_along_worst_axis_1e-16_ohm_m2": 62.4}, "structure": {"cell": {"a": 8.986, "c": 5.182}, "sites": [["Er", "2a", 0, 0, 0], ["Cr", "8f", 0.25, 0.25, 0.25], ["Al", "8i", 0.3481, 0, 0], ["Al", "8j", 0.2752, 0.5, 0]], "relaxed_in": "r²SCAN", "starting_structure": "a calculated one from the Materials Project"}, "ground_state": {"method": "r²SCAN", "program": "our DFT code", "energy_above_hull_meV_per_atom": 0, "magnetic_order_without_4f_moments": "antiferromagnetic"}, "notes_on_the_results": {"notes": ["The plasma frequency is 2.40 eV in the ab plane and 1.56 along c, with a root mean square of 2.16. On their own k-mesh, these sums have 0.28 states per eV and atom at the Fermi level.", "The resistivity times λ is 29.8 × 10⁻¹⁶ Ω m² in the ab plane and 62.4 along c, with a harmonic mean of 36.1."]}, "run_times": {"this_property": ["Our DFT code, r²SCAN single point with band energies, 5 runs (26 atoms, 250 k-points, spin-polarised): from 29 s (bands at 30 k-points) to 69 s (bands at 320 k-points) on 16 vCPUs (AMD EPYC), summing to 4.2 min.", "BoltzTraP2, band interpolation and Boltzmann transport, 3 runs (26 atoms, 14 bands): from 3 s (64 irreducible k-points) to 4 s (150 irreducible k-points) on 4 vCPUs (AMD EPYC), summing to 11 s.", "Together these used 68 vCPU-minutes."]}}